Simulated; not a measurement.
{"formula": "CaMgSi2O6", "space_group": "C2/c", "property": "relaxed structure and ground state", "method": {"name": "r²SCAN+D4", "program": "dft", "in_general": "The crystal is relaxed with density functional theory in a plane-wave PAW code, using r²SCAN+D4, with spin. That is r²SCAN, a meta-GGA functional, with the D4 correction for dispersion forces. DFT starts from a learned potential's guess (PET-MAD or PET-OMat) where that lies near the starting structure, and from the starting structure too where the guess goes far. A few collinear magnetic orders are tried wherever a moment survives, and the relaxation keeps the starting symmetry unless such an order lowers it. All this is at 0 K, for perfectly ordered crystals, without zero-point energy, spin–orbit coupling or a Hubbard U. D4 adds an attraction between pairs of atoms, whose strength goes by their elements, their numbers of neighbours and their estimated charges, and a term for triples. For many elements the pairs' strength can change abruptly with the number of neighbours, which put steps of up to 40 meV per atom in the energies of their measured crystals as we scaled the cells. Such steps turned up with Be, Na, Mg, K, Ca, Cr, Mn, Fe, Co, Ni, Rb, Sr, Tc, Ru, Pd, In, Sn, Cs, Ba, Eu, Re, Os, Tl and Pb, though seldom with some of them. Smaller ones, of up to about 7 meV per atom, also turned up with some of the other elements, most often Mo and W."}, "notes": ["The dispersion term of r²SCAN+D4 can change abruptly with an atom's number of neighbours. As we scaled measured crystals' cells, this put steps of up to 29 meV per atom in the energies of some with Mg, and of up to 25 meV per atom in the energies of some with Ca. We didn't check this crystal or its elements' references for such a step. One could make its cell and energy wrong."], "structure": {"cell": {"a": 9.729, "b": 8.872, "c": 5.245, "beta": 105.89}, "sites": [["Ca", "4e", 0, 0.1986, 0.25], ["Mg", "4e", 0, 0.591, 0.25], ["Si", "8f", 0.2136, 0.0938, 0.7693], ["O", "8f", 0.1155, 0.4121, 0.1425], ["O", "8f", 0.1384, 0.2514, 0.6793], ["O", "8f", 0.1489, 0.018, 0.0037]], "relaxed_in": "r²SCAN+D4", "starting_structure": "a measured one from the Crystallography Open Database", "before_relaxation": {"space_group": "C2/c", "cell": {"a": 9.74, "b": 8.917, "c": 5.25, "beta": 105.87}, "sites": [["Ca", "4e", 0, 0.1985, 0.25], ["Mg", "4e", 0, 0.5919, 0.25], ["Si", "8f", 0.2138, 0.0932, 0.7706], ["O", "8f", 0.1155, 0.4131, 0.1419], ["O", "8f", 0.1391, 0.2502, 0.6822], ["O", "8f", 0.1493, 0.0174, 0.0046]]}}, "values": {"volume_Å3_per_atom": 10.89, "density_g_per_cm3": 3.3, "formation_energy_eV_per_atom": -3.237, "band_gap_eV": 6.02, "least_direct_gap_eV": 6.02, "magnetic_order": "none"}, "measured": ["Measured at an unlisted temperature: a = 9.740 Å, b = 8.917 Å, c = 5.250 Å and β = 105.87° (Thompson and Downs, American Mineralogist, 2007; COD 1000007). The relaxed volume is 0.7% smaller. In the measured cell, the relaxed fractional coordinates put every atom within 0.02 Å of its measured place."], "notes_on_the_results": {"notes": ["Relaxed CaMgSi₂O₆: space group C2/c, 20 atoms in the primitive cell, 10.89 Å³ per atom, 3.30 g/cm³", "Neighbours: Ca has 8 O at 2.33 to 2.71 Å. Mg has 6 O (2 at 2.05, 2 at 2.06 and 2 at 2.11 Å) [MgO₆ octahedron, angles 82 to 94°]. Si has 4 O at 1.59 to 1.69 Å [SiO₄ tetrahedron, angles 104 to 118°]. O1 has 1 Si at 1.60 Å, 2 Mg at 2.06 and 2.11 Å and 1 Ca at 2.35 Å. O2 has 1 Si at 1.59 Å, 1 Mg at 2.05 Å and 1 Ca at 2.33 Å. O3 has 2 Si at 1.67 and 1.69 Å (136° apart) and 2 Ca at 2.55 and 2.71 Å. The shortest Mg–Mg distance is 3.08 Å, Ca–Si 3.08 Å, Si–Si 3.11 Å, Mg–Si 3.21 Å and Ca–Mg 3.22 Å.", "Formation energy: −3.237 eV per atom, from fcc Ca (space group Fm-3m), hcp Mg (space group P6_3/mmc), Si (space group Fd-3m) and O₂ molecules.", "Magnetism: no moments survive from a start with parallel spins.", "Band gap (r²SCAN+D4): 6.02 eV, direct, at Γ."]}, "run_times": {"this_calculation": ["r²SCAN+D4 single point (20 atoms, 45 k-points, spin-polarised): 43 s on 4 vCPUs (Intel Xeon).", "r²SCAN+D4 single point (20 atoms, 168 k-points): 8 s on 16 vCPUs (Intel Xeon).", "r²SCAN+D4 relaxation (20 atoms, 45 k-points, 7 steps): 13 s on 16 vCPUs (AMD EPYC).", "r²SCAN+D4 single point with band energies (20 atoms, 45 k-points, bands at 105 k-points): 5 s on 16 vCPUs (AMD EPYC).", "r²SCAN+D4 single point with band energies (20 atoms, 45 k-points, bands at 6 k-points): 13 s on 4 vCPUs (Intel Xeon).", "Together these used 11 vCPU-minutes."]}}